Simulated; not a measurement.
{"formula": "Rb2B12H12", "space_group": "Fm-3", "property": "surface energy and band edges", "of": {"face": "(3 3 1)", "termination": "H (out of BH), with H (out of BH2) at 0.69 Å, BH (out of B2H) at 1.13 Å, H (out of BH) at 1.38 Å, B (out of BH) at 1.54 Å, B (out of B2H) at 1.79 Å, B at 1.94 Å, RbH at 2.09 Å, BH (out of BH2) at 2.31 Å, BH at 2.47 Å, B (out of BH) at 3.01 Å and BH2 at 3.16 Å beneath it as cut"}, "method": {"name": "r²SCAN on a slab, with HSE06 for the band edges that are marked so", "program": "dft", "known_error": "In our tests on ten faces, ionisation energies were on average 0.4 eV off in HSE06 and 0.8 in r²SCAN, and up to 1.1 and 1.7 too low (MgO), and seven faces' affinities 0.3 and 0.4 eV off on average, and up to 0.9 and 1.2; the surface energy is untested."}, "notes": ["The band edges are the crystal's own, and leave out the face's states in the gap.", "The cut isn't flat, but goes round some atoms.", "The cut breaks 14.0 Rb–H (2.98 Å) bonds per nm², for the two new faces together.", "The slab is bare and stoichiometric. A learned potential (PET-OMat) chose its cut and starting positions, from which r²SCAN relaxed it, with its middle held. A reconstruction may have been missed.", "The remaining notes are on the crystal's structure and ground state.", "The gap in r²SCAN is typically 20 to 30% too narrow, by our tests."], "caution": "Some of these results are doubtful; see the notes after them.", "values": {"surface_energy_J_per_m2": 0.11, "ionisation_energy_eV": 7.47, "electron_affinity_eV": 1.45, "ionisation_energy_hse06_eV": 7.97, "electron_affinity_hse06_eV": 1.3, "gap_at_face_eV": 5.61, "filled_surface_states_above_valence_top_eV": 0.41, "tensile_surface_stress_averaged_over_directions_N_per_m": 0.1, "outer_atoms_move_out_from_slab_middle_A": {"H": -0.04}}, "structure": {"cell": {"a": 10.843}, "sites": [["Rb", "8c", 0.25, 0.25, 0.25], ["B", "48h", 0, 0.0816, 0.1326], ["H", "48h", 0, 0.1384, 0.2273]], "relaxed_in": "r²SCAN", "starting_structure": "a measured one from the Crystallography Open Database", "slab": {"atoms": 208, "thickness_A": 19.9, "surface_cell": {"a": 7.67, "b": 17.14, "gamma": 77.1}}}, "ground_state": {"method": "r²SCAN", "program": "dft", "energy_above_hull_meV_per_atom": 0, "magnetic_order": "none"}, "notes_on_the_results": {"notes": ["The face is weakly bound and r²SCAN lacks long-range dispersion forces, so its surface energy may be too low.", "The gap is wider than any in our tests, so the band edges may be off by more than in those."]}, "run_times": {"this_property": ["The learned potential PET-OMat, first guess at the structure, which DFT may not use (26 atoms): 10 s on 4 vCPUs (AMD EPYC).", "The learned potential PET-OMat, screening and relaxations of candidate slabs, 5 runs: from 9 s (at most 128 atoms) to 4.8 min (at most 200 atoms, 4 faces) on 16 vCPUs (AMD EPYC), summing to 14 min.", "r²SCAN relaxation in a fixed cell, 6 runs (cell with vacuum): from 12 s (52 atoms, 9 k-points, 4 steps) to 72 s (208 atoms, 3 k-points, 6 steps) on 16 vCPUs (AMD EPYC), summing to 3.4 min.", "r²SCAN single point, 8 runs (cell with vacuum): from 9 s (52 atoms, 9 k-points) to 80 s (208 atoms, 6 k-points) on 16 vCPUs (AMD EPYC), summing to 4.0 min.", "r²SCAN single point, 4 runs: from 10 s (26 atoms, 42 k-points) to 16 s (26 atoms, 60 k-points) on 4 vCPUs (AMD EPYC), summing to 51 s.", "r²SCAN single point with band energies, 3 runs (cell with vacuum): from 16 s (78 atoms, 9 k-points, bands at 8 k-points) to 2.6 min (208 atoms, 6 k-points, bands at 17 k-points) on 16 vCPUs (AMD EPYC), summing to 3.7 min.", "r²SCAN single point with band energies, 2 runs (26 atoms, bands at 1 k-point): 7 s (16 k-points) and 8 s (3×3×3 k-mesh) on 4 vCPUs (AMD EPYC).", "HSE06 single point with band energies (26 atoms, 16 k-points, bands at 2 k-points): 11 s on 16 vCPUs (AMD EPYC).", "HSE06 single point, 3 runs (cell with vacuum): from 19 s (52 atoms, 4 k-points) to 77 s (130 atoms, 2 k-points) on 16 vCPUs (AMD EPYC), summing to 2.7 min.", "Together these used 7.4 vCPU-hours.", "These runs were for 3 cuts of its faces together."]}}